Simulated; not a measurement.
{"formula": "Li2Mn3SbO8", "space_group": "C2/m", "property": "magnetic ground state among collinear orders", "method": {"name": "r²SCAN+U (U = 1.7 eV on Mn)", "program": "dft", "known_error": "On oxides and halides with a U in our tests, it told rightly whether a magnet has a net moment or is an antiferromagnet in 158 of 184, missed measured ordered moments by 0.3 μB on average, and gave an order to 10 of 11 that really have none. Its competing phases and elements may have used any of our builds. Put on one zero, their energies agreed within 0.13 meV per atom in nine of ten, but about one magnetic run in fifty ended in another state."}, "notes": ["The moments are spins alone, and a site's is that within a sphere whose radius is about 0.4 of its atom's shortest bond.", "A label such as Mn1 counts that element's sites, in the structure's order.", "The values with spin–orbit coupling rest on a further run, with no atom moved and the spins started along c. All the others leave it out.", "In our tests on oxides, the gap in r²SCAN with a U missed measured ones by 0.5 eV on average, and was about as often too wide as too narrow."], "caution": "Some of these results are doubtful; see the notes after them.", "values": {"magnetic_order": "ferrimagnetic", "kind_of_order_is_decided_in_this_method": true, "net_moment_μB_per_formula_unit": 4.0, "magnetisation_T": 0.3, "site_moments_μB": {"Mn1": -3.33, "Mn2": 3.38, "O2": 0.1, "O3": -0.04}, "with_spin_orbit": {"sizes_of_spin_moments_μB": {"Mn": 3.36}, "net_spin_moment_μB_per_formula_unit": 4.0}, "without_it_on_the_same_k_points": {"sizes_of_spin_moments_μB": {"Mn": 3.37}, "net_spin_moment_μB_per_formula_unit": 4.0}, "list_of_orders": [{"order": "the ground state's order (spins opposed in all of the Mn1–Mn2 pairs at 2.94 Å, none of the Mn2–Mn2 pairs at 3.03 Å and none at 5.26 Å)", "energy_meV_per_magnetic_atom": -30}, {"order": "spins opposed in all of the Mn1–Mn2 pairs at 2.94 Å, none of the Mn2–Mn2 pairs at 3.03 Å and all at 5.26 Å", "energy_meV_per_magnetic_atom": -28}, {"order": "spins opposed in half of the Mn1–Mn2 pairs at 2.94 Å, none of the Mn2–Mn2 pairs at 3.03 Å and none at 5.26 Å", "energy_meV_per_magnetic_atom": -15.2}, {"order": "parallel spins", "energy_meV_per_magnetic_atom": 0}]}, "structure": {"cell": {"a": 10.024, "b": 6.079, "c": 6.173, "beta": 125.25}, "sites": [["Li", "4i", 0.3729, 0, 0.6054], ["Mn", "2a", 0, 0, 0], ["Mn", "4e", 0.25, 0.25, 0], ["Sb", "2c", 0, 0, 0.5], ["O", "4i", 0.2316, 0, 0.1852], ["O", "4i", 0.237, 0, 0.73], ["O", "8j", 0.0135, 0.2264, 0.7528]], "relaxed_in": "r²SCAN+U (U = 1.7 eV on Mn)", "starting_structure": "a calculated one from the Materials Project"}, "ground_state": {"method": "r²SCAN+U", "program": "dft", "energy_above_hull_meV_per_atom": 29}, "notes_on_the_results": {"notes": ["By their coarse meshes of k-points, the list's energies can be several meV off.", "The crystal lies 29 meV per atom above another structure of this formula, one from the Materials Project in space group P31c.", "Spins are opposed in all of the Mn1–Mn2 pairs at 2.93 Å and in none of the Mn2–Mn2 pairs at 3.04 Å.", "This is the lowest state found from ten collinear starts. The list's distances and energies, per Mn, are from rougher runs with fewer k-points, on the structure relaxed from parallel spins. With the two compared states relaxed and with the full k-points, this state lies 31 meV per Mn below parallel spins. In rougher runs, whose k-points may differ, another magnetic order lies only 2.3 meV per Mn above the one that is given, and has a gap in r²SCAN+U that is about 0.4 eV wider. The list leaves out further states, from −11.9 up.", "The electrons with a U may settle in several states, and this is the lowest that a search found in this cell."]}}